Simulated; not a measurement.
{"film": "amorphous In–Ga–Zn oxide (In:Ga:Zn = 2:1:1)", "defect": "an oxygen vacancy", "method": "Plane-wave PAW DFT in VASP 6.6.1, with the potentials In_d, Ga_d_GW, Zn, O and H, at 450 eV, in a periodic amorphous cell of about 72 metal atoms, made self-consistent at the one k-point (¼, ¼, ¼). Each run begins with a rough one in PBEsol, which in a charged cell gives a BRMIX warning, as it starts from neutral atoms. Every run is a single point at a structure that r²SCAN relaxed in our DFT code, in a cell that a learned potential had quenched. A defect's structure is a minimum from a search about one site. It needn't be the lowest there, nor its charge the stable one. The cell has one defect for about 100 O, and a uniform background cancels any charge. Its O are matched to the perfect film's by the least movement, which also names any vacant site, and a distance from the defect is from the nearest of that site and its H. r²SCAN and LAK are meta-GGAs, and HSE06 is a screened hybrid. A quadrupole coupling, as NMR sees it, is C_Q = eQV_zz/h, where V_zz is the largest principal value in size of the electric field gradient at the nucleus, with the atoms at rest and no spin. η is that tensor's asymmetry, from 0 to 1, and near 1 the sign of C_Q means little. Q is 2.85783 for ²H, −25.58 for ¹⁷O, 772 for ¹¹⁵In, 107 for ⁷¹Ga and 122 for ⁶⁷Zn, in mb (Pyykkö, Mol. Phys. 116, 1328, 2018), the last good to 8%. The cores are frozen, so their polarisation is left out. The atoms described are any H, any hydroxyl's O, the nearest metal to any H on metal and, where electrons are trapped, the nearby metal or pair of metals whose spheres gain most s electrons in r²SCAN. Beside an H, those must also match the metals that hold the electrons in our DFT code. If that leaves no O or no metal, the most changed one is added, which is that within 4 Å whose 1s level the defect moves most, up or down. In, Ga and Zn count as bonded to O within 2.65, 2.35 and 2.5 Å, and to H within 2.45, 2.2 and 2.25, and H to O within 1.3. Sites with no such form, which can be most of them, give no value. Two sites that lead to one form count once, and a quantity is over those that have it in all its methods.", "film's_making": "The film is modelled by 8 cubic, periodic and stoichiometric cells of 171 atoms, with no surface and no hydrogen of their own. A learned potential cooled each from a melt, at 10 K/ps from 1,900 to 700 K, at no pressure. r²SCAN relaxed the cells to zero pressure, though a cube keeps a shear stress of about 1 GPa, and aged them: it put a vacancy (neutral, and +2) or a proton at each O, or a hydride beside each metal atom, relaxed, undid that and relaxed again, and kept any form that was over 0.04 eV lower with no O–O or metal–metal bond. A wider search can still find lower ones. A sputtered or ALD film isn't made so, and its structure may differ.", "known_errors": "Against PySCF's r²SCAN with all electrons in 11 small molecules, the gradients at In, Ga and Zn were on average 10 to 12% too small with the usual potentials, and 2 to 4% with semicore ones, which free the next s and p shells. With either they were about 4% too small at O, and 3% too large at H. In four cells of amorphous InGaZnO₄, semicore potentials raised In's by 10%, Ga's by 9% and Zn's by 4%. No value here is corrected for that. In five defects' cells with the usual potentials, a cutoff of 600 eV or four k-points moved an element's in r²SCAN by under 1% on average. No larger cell was tried, and no second code has repeated a film.", "lab_check": "Against seven measured couplings of Zn, Ga and O in crystalline oxides and hydroxides, r²SCAN's median miss was 20%, which misses our bar of 15%, LAK's 20% and HSE06's 18%. r²SCAN's were 20 to 26% too small at three Ga, 43% at the one Zn, and up to 17% too large at three O. With semicore potentials, which we tried afterwards, its median miss was 18%. We found none at In or H, or in a film.", "summary_of": "Quadrupole couplings", "density_g/cm³": 6.1, "cells": 8, "the size of ¹¹⁵In's C_Q at a metal with a share of the trapped electrons at charge 0, in MHz": {"values": 35, "how_many_of_those_are_of_a_form_that": {"leaves a lasting rearrangement of the film": 7, "is shallow in r²SCAN, and may ionise in a larger cell": 3, "lies over another that a wider search found at its site": 1}, "mean": {"r²SCAN": 237, "LAK": 243, "HSE06": 252}, "standard_deviation": {"r²SCAN": 76, "LAK": 79, "HSE06": 81}, "least": {"r²SCAN": 129, "LAK": 124, "HSE06": 136}, "most": {"r²SCAN": 405, "LAK": 412, "HSE06": 433}, "mean_by_the_atom's_neighbours,_or_for_a_hydroxyl's_H_by_its_O's": {"3 O (5 values)": {"r²SCAN": 270, "LAK": 276, "HSE06": 287}, "4 O (20 values)": {"r²SCAN": 237, "LAK": 244, "HSE06": 253}, "5 O (10 values)": {"r²SCAN": 220, "LAK": 226, "HSE06": 233}}}, "the size of ¹¹⁵In's C_Q at the most changed metal within 4 Å at charge +2, in MHz": {"values": 17, "how_many_of_those_are_of_a_form_that": {"leaves a lasting rearrangement of the film": 6, "lies over another that a wider search found at its site": 1}, "mean": {"r²SCAN": 284, "LAK": 280, "HSE06": 300}, "standard_deviation": {"r²SCAN": 98, "LAK": 97, "HSE06": 103}, "least": {"r²SCAN": 162, "LAK": 162, "HSE06": 172}, "most": {"r²SCAN": 467, "LAK": 460, "HSE06": 492}, "mean_by_the_atom's_neighbours,_or_for_a_hydroxyl's_H_by_its_O's": {"4 O (6 values)": {"r²SCAN": 324, "LAK": 319, "HSE06": 342}, "5 O (9 values)": {"r²SCAN": 265, "LAK": 262, "HSE06": 280}}}, "the size of ¹⁷O's C_Q at the most changed O within 4 Å at charge +2, in MHz": {"values": 34, "how_many_of_those_are_of_a_form_that": {"lies over another that a wider search found at its site": 4, "relaxes to another structure in HSE06": 1, "leaves a lasting rearrangement of the film": 16}, "mean": {"r²SCAN": 3.49, "LAK": 3.28, "HSE06": 3.63}, "standard_deviation": {"r²SCAN": 1.44, "LAK": 1.32, "HSE06": 1.52}, "least": {"r²SCAN": 0.41, "LAK": 0.49, "HSE06": 0.39}, "most": {"r²SCAN": 6.45, "LAK": 5.99, "HSE06": 6.75}, "mean_by_the_atom's_neighbours,_or_for_a_hydroxyl's_H_by_its_O's": {"In2Ga (4 values)": {"r²SCAN": 5.15, "LAK": 4.76, "HSE06": 5.41}, "In2GaZn (4 values)": {"r²SCAN": 2.85, "LAK": 2.75, "HSE06": 2.91}, "In2Zn2 (3 values)": {"r²SCAN": 2.89, "LAK": 2.79, "HSE06": 2.98}, "In3Ga (3 values)": {"r²SCAN": 3.58, "LAK": 3.41, "HSE06": 3.72}, "InGaZn (6 values)": {"r²SCAN": 4.37, "LAK": 4.04, "HSE06": 4.57}}}, "the size of ¹⁷O's C_Q at the most changed O within 4 Å at charge 0, in MHz": {"values": 33, "how_many_of_those_are_of_a_form_that": {"leaves a lasting rearrangement of the film": 4, "is shallow in r²SCAN, and may ionise in a larger cell": 3, "lies over another that a wider search found at its site": 1}, "mean": {"r²SCAN": 3.2, "LAK": 3.01, "HSE06": 3.35}, "standard_deviation": {"r²SCAN": 1.18, "LAK": 1.09, "HSE06": 1.24}, "least": {"r²SCAN": 1.72, "LAK": 1.63, "HSE06": 1.81}, "most": {"r²SCAN": 5.88, "LAK": 5.51}, "mean_by_the_atom's_neighbours,_or_for_a_hydroxyl's_H_by_its_O's": {"In2Ga (4 values)": {"r²SCAN": 3.93, "LAK": 3.68, "HSE06": 4.16}, "In2GaZn (6 values)": {"r²SCAN": 2.88, "LAK": 2.74, "HSE06": 2.98}, "In2Zn (4 values)": {"r²SCAN": 4.48, "LAK": 4.19, "HSE06": 4.74}, "In3 (3 values)": {"r²SCAN": 4.12, "LAK": 3.8, "HSE06": 4.38}, "In3Zn (3 values)": {"r²SCAN": 2.43, "LAK": 2.33, "HSE06": 2.55}, "In4 (3 values)": {"r²SCAN": 2.34, "LAK": 2.26, "HSE06": 2.4}, "InGaZn2 (3 values)": {"r²SCAN": 2.22, "LAK": 2.14, "HSE06": 2.32}}}, "the size of ⁶⁷Zn's C_Q at a metal with a share of the trapped electrons at charge 0, in MHz": {"values": 6, "how_many_of_those_are_of_a_form_that": {"is shallow in r²SCAN, and may ionise in a larger cell": 2, "lies over another that a wider search found at its site": 1}, "standard_deviation": {"r²SCAN": 11.3, "LAK": 11.7, "HSE06": 11.6}, "least": {"r²SCAN": 14.6, "LAK": 15.8, "HSE06": 16.1}, "most": {"r²SCAN": 44.8, "LAK": 45.9, "HSE06": 45.9}}, "the size of ⁶⁷Zn's C_Q at the most changed metal within 4 Å at charge +2, in MHz": {"values": 12, "how_many_of_those_are_of_a_form_that": {"lies over another that a wider search found at its site": 1, "relaxes to another structure in HSE06": 1, "leaves a lasting rearrangement of the film": 7}, "mean": {"LAK": 33.4, "HSE06": 33.7}, "standard_deviation": {"r²SCAN": 14.0, "LAK": 14.2, "HSE06": 14.0}, "least": {"r²SCAN": 17.5, "LAK": 17.9, "HSE06": 17.8}, "most": {"r²SCAN": 60.6, "LAK": 61.5, "HSE06": 60.6}, "mean_by_the_atom's_neighbours,_or_for_a_hydroxyl's_H_by_its_O's": {"3 O (3 values)": {"r²SCAN": 53.5, "LAK": 54.4, "HSE06": 54.1}, "4 O (8 values)": {"r²SCAN": 26.8, "LAK": 27.2, "HSE06": 27.7}}}, "the size of ⁷¹Ga's C_Q at a metal with a share of the trapped electrons at charge 0, in MHz": {"values": 21, "how_many_of_those_are_of_a_form_that": {"is shallow in r²SCAN, and may ionise in a larger cell": 1}, "mean": {"r²SCAN": 19.4, "LAK": 20.1, "HSE06": 20.2}, "standard_deviation": {"r²SCAN": 5.2, "LAK": 5.6, "HSE06": 5.4}, "least": {"r²SCAN": 11.7, "LAK": 10.9, "HSE06": 12.0}, "mean_by_the_atom's_neighbours,_or_for_a_hydroxyl's_H_by_its_O's": {"3 O (18 values)": {"r²SCAN": 19.9, "LAK": 20.6, "HSE06": 20.7}, "4 O (3 values)": {"r²SCAN": 16.3, "LAK": 17.4, "HSE06": 17.2}}}, "the size of ⁷¹Ga's C_Q at the most changed metal within 4 Å at charge +2, in MHz": {"values": 5, "how_many_of_those_are_of_a_form_that": {"leaves a lasting rearrangement of the film": 3, "lies over another that a wider search found at its site": 2}, "mean": {"r²SCAN": 25.6, "LAK": 25.7, "HSE06": 26.5}, "standard_deviation": {"r²SCAN": 12.5, "LAK": 12.5, "HSE06": 12.8}, "least": {"r²SCAN": 12.1, "LAK": 12.1, "HSE06": 12.6}, "most": {"r²SCAN": 39.6, "LAK": 39.7, "HSE06": 40.7}}}